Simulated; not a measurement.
{"formula": "Cs2Pa3O8", "space_group": "C2/m", "property": "relaxed structure and formation energy", "method": {"name": "r²SCAN", "program": "dft", "known_error": "On compounds of Pa to Cm in our tests, with or without rVV10, it missed over 50 measured formation enthalpies by 0.07 to 0.08 eV per atom and 147 volumes by 2.2% on average. Its competing phases and elements may have used any of our builds. Put on one zero, their energies agreed within 0.13 meV per atom in nine of ten, but about one magnetic run in fifty ended in another state."}, "notes": ["A learned potential took the relaxation's first steps, and DFT finished it. No distortion of lower symmetry was looked for, except any that an order of spins or orbitals brings, so the crystal may be unstable against one.", "The values with spin–orbit coupling rest on a further run, with no atom moved and the spins started along c. All the others leave it out. With Pa to Cm we haven't tested the coupling's effect on the formation energy against measurement, and it can differ much between functionals and between programs.", "The hull is built from a list of measured and predicted phases of these elements, in the same method. Most of those were relaxed by a learned potential and then loosely by DFT, which in a few left the potential's cell as it was.", "In our tests the cohesive energies of Th to Cm missed by up to 1 eV per atom.", "The states at the Fermi level are averaged over about 0.1 eV.", "A label such as Pa1 counts that element's sites, in the structure's order.", "The formation energy is relative to bcc Cs, tetragonal Pa and O₂ molecules.", "Our list of phases has no other structure of this formula, so none was compared.", "Few compounds of Pa have been made, so a missing competing phase is likelier than usual.", "Protactinium has no stable isotope, so this crystal is radioactive.", "r²SCAN can give a metal moments that are too large, or that the real one lacks, and can choose the wrong order."], "caution": "Some of these results are doubtful; see the notes after them.", "values": {"formation_energy_eV_per_atom": -3.319, "energy_above_hull_meV_per_atom": 107, "cohesive_energy_eV_per_atom": 6.64, "band_gap_eV": 0.0, "states_at_fermi_level_per_eV_per_atom": 0.49, "unenhanced_sommerfeld_coefficient_mJ_per_K2_per_mol_of_atoms": 1.15, "density_g_per_cm3": 6.21, "volume_Å3_per_atom": 22.37, "magnetic_order": "ferromagnetic", "kind_of_order_is_decided_in_this_method": false, "net_moment_μB_per_formula_unit": 1.0, "formation_energy_with_spin_orbit_eV_per_atom": -3.339, "band_gap_with_spin_orbit_eV": 0.0, "states_at_fermi_level_with_spin_orbit_per_eV_per_atom": 0.55, "dimensions_of_bonding": 3, "is_polar": false, "nearest_neighbours_Å": {"Pa–O": 2.17, "Cs–O": 2.98}, "neighbours": {"Cs": "6 O at 2.98 to 3.35 Å [distorted CsO₆ trigonal prism; 1 more O at 3.95 Å]", "Pa1": "6 O (4 at 2.17 and 2 at 2.30 Å) [PaO₆ octahedron, angles 75 to 105°]", "Pa2": "6 O (2 at 2.18, 2 at 2.19 and 2 at 2.34 Å) [PaO₆ octahedron, angles 74 to 106°]", "O1": "3 Pa (1 at 2.30 and 2 at 2.34 Å) and 1 Cs at 3.24 Å", "O2": "2 Pa at 2.18 Å (105° apart) and 1 Cs at 3.03 Å", "O3": "2 Pa at 2.17 and 2.19 Å (110° apart) and 2 Cs at 2.98 and 3.35 Å"}, "shortest_distances_of_other_pairs_Å": {"Pa–Pa": 3.46}, "lowest_mixture_of_other_formulas": [{"formula": "CsPaO3", "space_group": "Fd-3m", "share_of_atoms": 0.769, "formation_energy_eV_per_atom": -3.303, "structure_is_from": "our own calculations"}, {"formula": "PaO2", "space_group": "Fm-3m", "share_of_atoms": 0.231, "formation_energy_eV_per_atom": -3.833, "structure_is_from": "the Materials Project"}], "energy_above_that_mixture_meV_per_atom": 107}, "structure": {"cell": {"a": 14.136, "b": 7.163, "c": 6.105, "beta": 109.79}, "sites": [["Cs", "4i", 0.2847, 0, 0.8389], ["Pa", "2a", 0, 0, 0], ["Pa", "4h", 0, 0.2581, 0.5], ["O", "4i", 0.078, 0, 0.3973], ["O", "4i", 0.4109, 0, 0.5242], ["O", "8j", 0.078, 0.2106, 0.8713]], "relaxed_in": "r²SCAN", "before_relaxation": {"source": "a calculated one from the Alexandria database", "space_group": "C2/m", "cell": {"a": 14.321, "b": 7.198, "c": 6.132, "beta": 109.82}, "sites": [["Cs", "4i", 0.2862, 0, 0.8372], ["Pa", "2a", 0, 0, 0], ["Pa", "4h", 0, 0.2576, 0.5], ["O", "4i", 0.0773, 0, 0.3971], ["O", "4i", 0.4124, 0, 0.5261], ["O", "8j", 0.0776, 0.2114, 0.8692]]}}, "notes_on_the_results": {"notes": ["Through its 6 O, each Pa shares edges with 4 Pa. That count leaves out Cs.", "The magnetic order is undecided, since the lowest states are too close to rank with confidence.", "r²SCAN puts the filled 5f levels of protactinium too high and the empty ones too low, which can close a gap, and then makes its magnetic order unreliable. Such salts are usually insulators, so the real crystal may well have a gap."]}, "run_times": {"relaxation_and_ground_state": ["The learned potential PET-MAD, first guess at the structure, which DFT may not use (13 atoms): 8 s on 4 vCPUs (Intel Xeon).", "r²SCAN single point, 2 runs (13 atoms): 21 s (120 k-points, light settings) and 28 s (32 k-points, spin-polarised) on 4 vCPUs (Intel Xeon).", "r²SCAN single point, 24 runs (spin-polarised): from 9 s (13 atoms, 120 k-points, light settings) to 2.4 min (26 atoms, 192 k-points) on 16 vCPUs (Intel Xeon), summing to 18 min.", "r²SCAN relaxation, 4 runs (spin-polarised): from 29 s (13 atoms, 147 k-points, 6 steps) to 2.8 min (26 atoms, 75 k-points, 8 steps) on 16 vCPUs (Intel Xeon), summing to 7.2 min.", "r²SCAN single point with band energies, 2 runs (13 atoms, 384 k-points, spin-polarised): 35 s (bands at 45 k-points) and 72 s (bands at 229 k-points) on 16 vCPUs (Intel Xeon).", "r²SCAN single point with density of states (13 atoms, 60 k-points, 480-point k-mesh for the density of states, spin-polarised): 24 s on 16 vCPUs (Intel Xeon).", "r²SCAN+SOC single point with density of states (13 atoms, 60 k-points, 480-point k-mesh for the density of states): 93 s on 16 vCPUs (Intel Xeon).", "Together these used 7.7 vCPU-hours."]}}